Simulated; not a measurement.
{"formula": "In", "space_group": "Fm-3m", "property": "surface energy and work function", "of": {"face": "(1 0 0)", "termination": "In, with In at 2.36 Å beneath it as cut"}, "method": {"name": "r²SCAN on a slab", "program": "dft", "known_error": "In our r²SCAN tests, work functions were 0.2 eV too low on average and up to 0.7 (37 faces of 16 crystals), and five elements' mean surface energies within 21% of measurement; compounds' are untested."}, "notes": ["The surface stress is rough: in our test on one face of a metal, it went from 0.8 to 1.9 N/m with the mesh and the thickness.", "The cut breaks 36.0 In–In (3.34 Å) bonds per nm², for the two new faces together.", "The slab is bare and stoichiometric. A learned potential (PET-OMat) chose its cut and starting positions, from which r²SCAN relaxed it. A reconstruction may have been missed, and no other thickness was tried."], "caution": "Some of these results are doubtful; see the notes after them.", "values": {"surface_energy_J_per_m2": 0.38, "work_function_eV": 3.99, "tensile_surface_stress_averaged_over_directions_N_per_m": 0.8, "outer_atoms_move_out_from_slab_middle_A": {"In": -0.12}}, "measured": ["The measured work function is 4.12 eV, on a polycrystal, for the crystal whose published structure has space group I4/mmm (quoted by Tran et al., arXiv:1902.07811, 2019).", "A measured value depends on the face, and on how clean and flat the surface was.", "Measured on In (I4/mmm): mean surface energy 0.674 J/m² (high temperature, near melting point).", "Measured on In (I4/mmm): mean surface energy 0.63 J/m² (generally measured just below melting point).", "Measured on In (I4/mmm): work function 4.12 eV.", "Measured on In (phase not stated): work function 4.12 eV (polycrystal or average over low-index faces)."], "structure": {"cell": {"a": 4.717}, "sites": [["In", "4a", 0, 0, 0]], "relaxed_in": "r²SCAN", "starting_structure": "a calculated one from the Alexandria database", "slab": {"atoms": 7, "thickness_A": 16.5, "surface_cell": {"a": 3.34, "b": 3.34, "gamma": 90.0}}}, "ground_state": {"method": "r²SCAN", "program": "dft", "energy_above_hull_meV_per_atom": 0, "magnetic_order": "none"}, "notes_on_the_results": {"notes": ["The atoms of so soft a crystal can stay where the learned potential left them, with forces under the limit, so the outer atoms' moves are unsure.", "The remaining notes are on the crystal's structure and ground state.", "The crystal's relaxation began in space group C2/m with 2 atoms in the primitive cell, and ended within 0.03 Å of the higher symmetry of space group Fm-3m."]}, "run_times": {"this_property": ["The learned potential PET-OMat, first guess at the structure, which DFT may not use (1 atom): 9 s on 4 vCPUs (AMD EPYC).", "The learned potential PET-OMat, screening and relaxations of candidate slabs, 3 runs (at most 112 atoms): from 13 s (1 face) to 39 s (7 faces) on 16 vCPUs (AMD EPYC), summing to 79 s.", "r²SCAN relaxation in a fixed cell, 2 runs (121 k-points, cell with vacuum): 12 s (6 atoms, 6 steps) and 14 s (7 atoms, 3 steps) on 4 vCPUs (AMD EPYC).", "r²SCAN relaxation in a fixed cell, 2 runs (cell with vacuum): 10 s (9 atoms, 88 k-points, 4 steps) and 36 s (18 atoms, 44 k-points, 8 steps) on 16 vCPUs (AMD EPYC).", "r²SCAN single point, 6 runs: from 11 s (6 atoms, 289 k-points, cell with vacuum) to 33 s (9 atoms, 204 k-points, cell with vacuum) on 4 vCPUs (AMD EPYC), summing to 2.1 min.", "r²SCAN single point, 2 runs: 12 s (2 atoms, 3,978 k-points) and 26 s (18 atoms, 102 k-points, cell with vacuum) on 16 vCPUs (AMD EPYC).", "Together these used 54 vCPU-minutes.", "These runs were for 4 cuts of its faces together."]}}